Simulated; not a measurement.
{"formula": "Ra2NpO2(PO4)2", "space_group": "C2/m", "property": "magnetic ground state among collinear orders", "method": {"name": "r²SCAN+U (U = 1 eV on Np)", "program": "dft", "known_error": "Our tests don't give its error for the magnetic order of a compound of Np or Pu, and it can choose the wrong order, or give one to a crystal that really has none."}, "notes": ["The moments are spins alone, and a site's is that within a sphere whose radius is about 0.4 of its atom's shortest bond.", "A label such as O1 counts that element's sites, in the structure's order.", "The values with spin–orbit coupling rest on a further run, with no atom moved and the spins started along c. All the others leave it out. A small change in an actinide's spin doesn't show that the coupling matters little.", "Nearly all the compounds of Ra from which the hull is built are copies of like elements' compounds, so a missing competing phase is likelier than usual.", "The moments on neptunium are the spins alone, without the orbital moment, which opposes the spin and is usually as large or larger. The real moments on neptunium, and their order, may be quite different, or they may vanish.", "With spin–orbit coupling a gap in r²SCAN+U is usually too narrow, so it needn't be nearer the real one than the gap without."], "caution": "Some of these results are doubtful; see the notes after them.", "structure": {"cell": {"a": 12.829, "b": 5.493, "c": 7.197, "beta": 102.46}, "sites": [["Ra", "4i", 0.3365, 0, 0.2926], ["Np", "2a", 0, 0, 0], ["P", "4i", 0.3563, 0, 0.7785], ["O", "4i", 0.0318, 0, 0.7729], ["O", "4i", 0.2478, 0, 0.6415], ["O", "4i", 0.4479, 0, 0.6766], ["O", "8j", 0.1361, 0.2747, 0.0849]], "relaxed_in": "r²SCAN+U (U = 1 eV on Np)", "starting_structure": "a guess, made by putting other elements into another crystal's structure, with its cell estimated from like compounds, by learned potentials and a fit to DFT's volumes"}, "values": {"magnetic_order": "ferromagnetic", "kind_of_order_is_decided_in_this_method": false, "net_moment_μB_per_formula_unit": 1.0, "magnetisation_T": 0.047, "site_moments_μB": {"Np": 0.8, "O1": -0.04}, "with_spin_orbit": {"sizes_of_spin_moments_μB": {"Np": 0.75}, "net_spin_moment_μB_per_formula_unit": 0.94}, "without_it_on_the_same_k_points": {"sizes_of_spin_moments_μB": {"Np": 0.8}, "net_spin_moment_μB_per_formula_unit": 1.0}, "list_of_orders": [{"order": "spins opposed in all of the Np–Np pairs at 5.49 Å, half at 6.98 Å and none at 7.20 Å", "energy_meV_per_magnetic_atom": -0.1}, {"order": "spins opposed in all of the Np–Np pairs at 5.49 Å, half at 6.98 Å and all at 7.20 Å", "energy_meV_per_magnetic_atom": -0.1}, {"order": "spins opposed in none of the Np–Np pairs at 5.49 Å, all at 6.98 Å and none at 7.20 Å", "energy_meV_per_magnetic_atom": 0.0}, {"order": "spins opposed in none of the Np–Np pairs at 5.49 Å, none at 6.98 Å and all at 7.20 Å", "energy_meV_per_magnetic_atom": 0.0}, {"order": "parallel spins", "energy_meV_per_magnetic_atom": 0}]}, "ground_state": {"method": "r²SCAN+U", "program": "dft", "energy_above_hull_meV_per_atom": 0}, "notes_on_the_results": {"notes": ["By their coarse meshes of k-points, the list's energies can be several meV off.", "The lowest orders that were compared lie within 1 meV per magnetic atom of each other, so in this method the crystal would order only below about 10 K, if at all, unless other pairs of spins couple more strongly.", "The magnetic order is undecided, since the lowest states are too close to rank with confidence. One of them has opposed spins and no net moment, and the values are for another.", "No state is clearly lower than this one, of those found from seven collinear starts. The list's distances and energies, per Np, are from rougher runs with fewer k-points, on the structure relaxed from parallel spins. With the full k-points, and relaxed only where that promised a gain, the best other state lies 0.1 meV per Np lower. That is so slight that parallel spins are shown by convention. The gap depends on the order: in r²SCAN+U and on the same k-points, another state, with opposed spins and no net moment, has a gap that is 0.07 eV wider. The list leaves out further states, from 0.0 up.", "The electrons with a U may settle in several states, and this is the lowest that a search found in this cell."]}}